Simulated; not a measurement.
{"formula": "Y3ONS2", "space_group": "C2/m", "property": "spin–orbit splittings at the band edges", "method": {"name": "r²SCAN with spin–orbit coupling", "program": "dft", "known_error": "In our tests on 11 semiconductors with no atom heavier than tellurium, r²SCAN's split-off energies were typically 5% under the measured ones (in Carrier and Wei, arXiv:cond-mat/0403409), while its gaps are usually too narrow, and its spin splittings have had only one test against measurement (Sakano et al., arXiv:1205.3005)."}, "notes": ["The bands, and so the gap, were made self-consistent with spin–orbit coupling, with no atom moved.", "The crystal has an inversion, which with time reversal keeps every level twofold, so no band's spins are split.", "Coordinates of k are in the reciprocal axes of the conventional cell.", "The remaining notes are on the crystal's structure and ground state.", "The gap in r²SCAN is typically 20 to 30% too narrow, by our tests."], "structure": {"cell": {"a": 15.134, "b": 3.825, "c": 9.522, "beta": 99.54}, "sites": [["Y", "4i", 0.0524, 0, 0.2625], ["Y", "4i", 0.1967, 0, 0.672], ["Y", "4i", 0.3895, 0, 0.0555], ["O", "4i", 0.4599, 0, 0.8613], ["N", "4i", 0.0951, 0, 0.8055], ["S", "4i", 0.2152, 0, 0.1519], ["S", "4i", 0.3648, 0, 0.5302]], "relaxed_in": "r²SCAN", "starting_structure": "a calculated one, made by putting other elements into a structure from the Materials Project or the Crystallography Open Database and relaxing it with the learned potential PET-OMat"}, "values": {"r²SCAN_gap_without_the_coupling_eV": 2.59, "r²SCAN_gap_with_the_coupling_eV": 2.59, "valence_top_at": "zone-boundary point k = (0, 0, 0.5)", "conduction_bottom_at": "zone-boundary point k = (1, 0, 0)", "valence_spin_splitting_meV": 0, "valence_spin_splitting_coefficient_α_eV_Å": 0, "conduction_spin_splitting_meV": 0, "conduction_spin_splitting_coefficient_α_eV_Å": 0}, "ground_state": {"method": "r²SCAN", "program": "dft", "energy_above_hull_meV_per_atom": 7, "magnetic_order": "none"}, "notes_on_the_results": {"notes": ["Without the coupling, neither edge is a threefold level that lies clear of the other bands, so no split-off energy is given."]}, "run_times": {"this_property": ["r²SCAN+SOC single point with band energies (14 atoms, 36 k-points, with a search for the band edges over many further k-points): 16 s on 16 vCPUs (AMD EPYC)."]}}